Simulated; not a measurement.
{"formula": "Tl2Np2ZrSe6", "space_group": "C2/m", "property": "Bader charges", "method": {"name": "r²SCAN+rVV10, with Bader's analysis of the density", "program": "our DFT code", "known_error": "In our tests on over 100 crystals, our DFT code's and VASP's mean charges of an element differed by 0.01 e in the median, and by about 0.3 e at most, in perchlorates, where our DFT code's match a calculation with all the electrons."}, "notes": ["A Bader charge is not an oxidation state: in a salt it's usually smaller, and in an alloy it also counts how the atoms share the space.", "Our own script averages the atoms' charges, and gives any maximum of the density on a bond between two like atoms of a non-metal or metalloid to those atoms.", "The values leave out spin–orbit coupling.", "The remaining notes are on the crystal's structure and ground state.", "A partly filled 5f shell has several states in r²SCAN, and a calculation can end in one that is up to 0.1 eV per atom above the lowest, with another gap and another ranking of the magnetic orders.", "The ground state's moments on neptunium are the spins alone, without the orbital moments that spin–orbit coupling brings. The real moments on neptunium, and their order, may be quite different, or they may vanish.", "r²SCAN puts the filled 5f levels of neptunium too high and the empty ones too low, so the real gap may be much wider than r²SCAN's.", "With spin–orbit coupling a gap in r²SCAN+rVV10 is usually too narrow, so it needn't be nearer the real one than the gap without.", "r²SCAN+rVV10 can choose the wrong magnetic order, or give one to a crystal that really has none."], "caution": "The crystal's structure or ground state is in some doubt; see the notes after the results.", "structure": {"cell": {"a": 7.155, "b": 12.312, "c": 8.005, "beta": 107.84}, "sites": [["Tl", "4g", 0, 0.1715, 0], ["Np", "4h", 0, 0.3332, 0.5], ["Zr", "2c", 0, 0, 0.5], ["Se", "4i", 0.2401, 0, 0.2929], ["Se", "8j", 0.228, 0.1555, 0.7054]], "relaxed_in": "r²SCAN+rVV10", "starting_structure": "a calculated one from the Alexandria database"}, "values": {"mean_charges_e": {"Tl": 0.59, "Np": 1.78, "Zr": 2.02, "Se": -1.13}, "mean_basin_volumes_Å3": {"Tl": 31.7, "Np": 21.9, "Zr": 13.9, "Se": 34.6}}, "ground_state": {"method": "r²SCAN+rVV10", "program": "our DFT code", "energy_above_hull_meV_per_atom": null, "magnetic_order": "ferromagnetic", "kind_of_order_is_decided_in_this_method": false}, "notes_on_the_results": {"notes": ["The basins leave out 2% of the cell, where the density is under 0.001 electrons per bohr³.", "The remaining notes are on the crystal's structure and ground state.", "The magnetic order is undecided, since the lowest states are too close to rank with confidence.", "A run with spin–orbit coupling can settle in several states, so it was started both afresh and from the saved density of a run without the coupling. The start from the density gives the values with the coupling, since it ended 30 meV per Np atom below the fresh start, which had a gap of 0.28 eV. These starts can't rule out a still lower state. Each run that read the density was on our DFT code, and its time includes a repeat of the run that saved it."]}, "run_times": {"this_property": ["Our DFT code, r²SCAN+rVV10 single point with Bader charges (11 atoms, 162 k-points, spin-polarised): 95 s on 16 vCPUs (Intel Xeon)."]}}